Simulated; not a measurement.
{"formula": "Y4HfIr5", "space_group": "P4/mmm", "property": "plasma frequency and Fermi velocity", "method": {"name": "r²SCAN", "program": "The DFT code and BoltzTraP2 26.3.1", "known_error": "In our tests on 28 metals, its plasma frequencies missed the measured ones by 13% in the median and were mostly too high, most of all in the magnets Fe and FeSn, at 1.7 and 2.6 times the measured."}, "notes": ["BoltzTraP2 interpolated the bands from 4640 irreducible k-points. The sums over the Fermi surface are at 300 K, without spin–orbit coupling. The plasma frequency is Drude's, unscreened. All electrons are taken to have one mean free path λ, which isn't calculated. Correlations that make electrons heavier are left out."], "structure": {"cell": {"a": 3.312, "c": 17.715}, "sites": [["Y", "2g", 0, 0, 0.1971], ["Y", "2g", 0, 0, 0.399], ["Hf", "1a", 0, 0, 0], ["Ir", "1d", 0.5, 0.5, 0.5], ["Ir", "2h", 0.5, 0.5, 0.0863], ["Ir", "2h", 0.5, 0.5, 0.2959]], "relaxed_in": "r²SCAN", "starting_structure": "a calculated one from the Alexandria database"}, "values": {"plasma_frequency_eV": 4.02, "rms_fermi_velocity_1e5_m_per_s": 5.65, "resistivity_times_mean_free_path_1e-16_ohm_m2": 19.4, "lowest_plasma_frequency_eV": 3.22, "highest_plasma_frequency_eV": 5.26, "resistivity_times_mean_free_path_along_best_axis_1e-16_ohm_m2": 12.9, "resistivity_times_mean_free_path_along_worst_axis_1e-16_ohm_m2": 25.9}, "ground_state": {"method": "r²SCAN", "program": "dft", "energy_above_hull_meV_per_atom": 3, "magnetic_order": "none"}, "notes_on_the_results": {"notes": ["The plasma frequency is 3.22 eV in the ab plane and 5.26 along c, with a root mean square of 4.02. On their own k-mesh, these sums have 0.38 states per eV and atom at the Fermi level.", "The resistivity times λ is 25.9 × 10⁻¹⁶ Ω m² in the ab plane and 12.9 along c, with a harmonic mean of 19.4."]}, "run_times": {"this_property": ["r²SCAN single point with band energies (10 atoms, 288 k-points, bands at 56 k-points): 22 s on 4 vCPUs (AMD EPYC).", "r²SCAN single point with band energies, 15 runs (10 atoms, 288 k-points): from 12 s (bands at 128 k-points) to 34 s (bands at 928 k-points) on 16 vCPUs (AMD EPYC), summing to 6.0 min.", "BoltzTraP2, band interpolation and Boltzmann transport, 5 runs (10 atoms): from 15 s (13 bands, 56 irreducible k-points) to 48 s (12 bands, 1,740 irreducible k-points) on 4 vCPUs (AMD EPYC), summing to 2.1 min.", "BoltzTraP2, band interpolation and Boltzmann transport (10 atoms, 13 bands, 4,640 irreducible k-points): 2.9 min on 32 vCPUs (AMD EPYC).", "Together these used 3.3 vCPU-hours."]}}